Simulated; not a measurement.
{"formula": "C9H14GdN3O10", "space_group": "P-1", "property": "magnetocrystalline anisotropy and orbital moments", "method": {"name": "r²SCAN with spin–orbit coupling, in the projected form, by second variation, and then self-consistently", "program": "dft", "known_error": "On insulators of Gd and Eu in our tests, the results that passed our checks missed the measured anisotropy by up to 0.4 meV for each such atom. r²SCAN has no unique form for spins that can tilt. On 60 random magnets with small cells, in the DFT code but with older PAW data and coarser k-meshes, the spin–orbit part in its multicollinear form, which we trust less, differed from the projected form's by a median of 21%, and had the other sign for 6."}, "notes": ["These values belong to the calculated collinear order, which may well not be the real one, and another order would have others.", "A half-filled f shell has next to no orbital moment, so its own anisotropy is small. In our tests on gadolinium and on compounds of it and of europium, the results that passed our checks missed the measured anisotropy by up to 0.4 meV for each such atom in insulators, in r²SCAN, and by up to 1.8 in metals, in PBEsol.", "The anisotropy is for 0 K, and includes the dipolar energy. We haven't tested the orbital moments against measurements.", "The remaining notes are on the crystal's structure and ground state.", "The gap in r²SCAN+rVV10 is typically 20 to 30% too narrow, by our tests.", "r²SCAN+rVV10 can choose the wrong magnetic order, or give one to a crystal that really has none."], "caution": "Some of these results are doubtful; see the notes after them.", "structure": {"cell": {"a": 8.143, "b": 8.801, "c": 10.502, "alpha": 82.21, "beta": 71.88, "gamma": 71.24}, "sites": [["N", "2i", 0.2106, 0.2309, 0.0767], ["N", "2i", 0.2226, 0.119, 0.2907], ["N", "2i", 0.2812, 0.3666, 0.2179], ["H", "2i", 0.0644, 0.5767, 0.3893], ["H", "2i", 0.0882, 0.6985, 0.2434], ["H", "2i", 0.0804, 0.1548, 0.9693], ["H", "2i", 0.1259, 0.3401, 0.9111], ["H", "2i", 0.252, 0.7756, 0.7659], ["H", "2i", 0.2443, 0.8506, 0.9915], ["H", "2i", 0.2633, 0.6591, 0.6563], ["H", "2i", 0.2826, 0.6707, 0.966], ["H", "2i", 0.2783, 0.4084, 0.5552], ["H", "2i", 0.4088, 0.5444, 0.1545], ["H", "2i", 0.4167, 0.4524, 0.3137], ["H", "2i", 0.4193, 0.0163, 0.8944], ["H", "2i", 0.4229, 0.3956, 0.6244], ["H", "2i", 0.4532, 0.1984, 0.8183], ["Gd", "2i", 0.2483, 0.9887, 0.5115], ["C", "2i", 0.1604, 0.6301, 0.3147], ["C", "2i", 0.1805, 0.2188, 0.949], ["C", "2i", 0.1943, 0.7476, 0.3856], ["C", "2i", 0.2102, 0.0993, 0.1691], ["C", "2i", 0.2558, 0.3623, 0.0948], ["C", "2i", 0.253, 0.2502, 0.3166], ["C", "2i", 0.3198, 0.0902, 0.7283], ["C", "2i", 0.3302, 0.5007, 0.2479], ["C", "2i", 0.3551, 0.1308, 0.8491], ["O", "2i", 0.0602, 0.8569, 0.4507], ["O", "2i", 0.1626, 0.1003, 0.7293], ["O", "2i", 0.1983, 0.9749, 0.1374], ["O", "2i", 0.2503, 0.7701, 0.6732], ["O", "2i", 0.2605, 0.2645, 0.4323], ["O", "2i", 0.2718, 0.4685, 0.0076], ["O", "2i", 0.2926, 0.773, 0.9212], ["O", "2i", 0.2989, 0.4553, 0.6253], ["O", "2i", 0.3512, 0.7404, 0.3853], ["O", "2i", 0.451, 0.039, 0.624]], "relaxed_in": "r²SCAN+rVV10", "starting_structure": "a measured one from the Crystallography Open Database"}, "values": {"anisotropy_constant_MJ_per_m3": 0.06, "anisotropy_energy_meV_per_magnetic_atom": 0.13, "easy_axis": "[1 −0.02 −0.05]", "hard_axis": "[−0.03 1 −0.91]", "direction_is_clear_of_the_known_error": false, "spin_magnetisation_T": 0.24, "orbital_moments_μB": {"spins along [1 −0.02 −0.05]": {"Gd": 0.013}, "spins along [−0.58 1 0.76]": {"Gd": 0.014}}}, "ground_state": {"method": "r²SCAN+rVV10", "program": "dft", "energy_above_hull_meV_per_atom": 104, "magnetic_order": "ferromagnetic", "kind_of_order_is_decided_in_this_method": false}, "notes_on_the_results": {"notes": ["Spin–orbit coupling is added to the collinear state by second variation, and then self-consistently. In r²SCAN the spin moments within atomic spheres are Gd 6.89 μB. Without spin–orbit coupling, and on a rough k-mesh, the gap is about 4.8 eV. With the coupling, the narrowest in the self-consistent runs is 4.62 eV.", "The easiest direction comes out as [1 −0.02 −0.05]. Spins along [−0.58 1 0.76] cost 0.127 meV per magnetic atom more, and along [−0.03 1 −0.91], the hardest, 0.261. The barrier between the first two is K = 0.060 MJ/m³. K is less than semilocal functionals can miss by for half-filled f shells, so which direction is easier isn't settled.", "In meV per magnetic atom, the energy along [−0.58 1 0.76] less that along [1 −0.02 −0.05] is made of +0.012 from spin–orbit coupling in second variation, +0.002 from making it self-consistent and +0.113 from the dipolar fields between the atoms (without a sample's shape). Half the change in each element's spin–orbit energy is N −0.001, H +0.000, Gd +0.014, C +0.000, O −0.002. That splits what two elements cause together equally between them, and would add up to the first part if second order were exact.", "Orbital moments are means over a site's atoms, projected on orthogonalised (Löwdin) atomic orbitals, in second variation, and positive where parallel to the atom's spin.", "The anisotropy field 2|K|/M would be 0.63 T and the hardness 1.14, but no field, magnetic hardness or energy product is given as a value, since K's sign isn't settled.", "The dipolar part is summed over the spin density of the run without spin–orbit coupling. It leaves out each atom's field on itself, taking an atom to be all the points that lie nearest to it.", "In its projected form, r²SCAN sees the spin density only along the direction that is being tested, so a tilt of the spins away from that direction has no exchange field.", "The finest k-mesh has 144 points, with a smearing of 0.05 eV. The directions are compared by their free energies at that smearing. The PAW data and the cutoff, of 594 eV, are the defaults of the DFT code.", "The remaining notes are on the crystal's structure and ground state.", "The magnetic order is undecided, since the lowest states are too close to rank with confidence."]}, "run_times": {"this_property": ["r²SCAN single point (74 atoms, 18 k-points, spin-polarised): 43 s on 16 vCPUs (Intel Xeon).", "NumPy and SciPy, dipolar sum over the spin density: 96 s on 16 vCPUs (Intel Xeon).", "r²SCAN single point with force-theorem magnetic anisotropy, continued from the converged state, 2 runs (74 atoms, 18 k-points, spin-polarised): 1.9 min and 7.5 min (144-point k-mesh for the non-self-consistent bands) on 16 vCPUs (Intel Xeon).", "r²SCAN+SOC single point, 6 runs (74 atoms, 144 k-points, non-collinear): 12 to 17 min each on 16 vCPUs (Intel Xeon), summing to 86 min.", "Together these used 26 vCPU-hours."]}}